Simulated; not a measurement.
{"formula": "Ba2BiScTi2O9", "space_group": "Cmmm", "property": "lattice thermal conductivity", "of": {"temperature_K": 300}, "method": {"name": "harmonic phonons by finite displacements in r²SCAN", "program": "Our DFT code for the forces and phonopy 4.13 for the interpolation, with our own scripts for the force constants and sums", "known_error": "In our tests of r²SCAN, 11 of 136 crystals with a measured structure had an imaginary mode, and in 7 crystals whose lowest mode was at 20i to 73i cm⁻¹, VASP's lay within 9 cm⁻¹ of it."}, "notes": ["The vibrations are calculated without spin–orbit coupling, which can shift them with such heavy atoms.", "The remaining notes are on the crystal's structure and ground state.", "With spin–orbit coupling a gap in r²SCAN is usually too narrow, so it needn't be nearer the real one than the gap without."], "caution": "Some of these results are doubtful; see the notes after them.", "values": {"conductivity_W_per_m_K": null}, "structure": {"cell": {"a": 5.712, "b": 16.889, "c": 4.007}, "sites": [["Ba", "4i", 0, 0.3331, 0], ["Bi", "2a", 0, 0, 0], ["Sc", "2c", 0.5, 0, 0.5], ["Ti", "4j", 0, 0.1659, 0.5], ["O", "2b", 0.5, 0, 0], ["O", "4f", 0.25, 0.25, 0.5], ["O", "4i", 0, 0.1631, 0], ["O", "8q", 0.2294, 0.0831, 0.5]], "relaxed_in": "r²SCAN", "starting_structure": "a calculated one from the Alexandria database"}, "ground_state": {"method": "r²SCAN", "program": "our DFT code", "energy_above_hull_meV_per_atom": 87, "magnetic_order": "none"}, "notes_on_the_results": {"notes": ["No conductivity was calculated, since the Boltzmann equation needs every phonon to be real.", "There are imaginary modes at 6 of the 6 wavevectors that were calculated. The lowest calculated mode is 208i cm⁻¹ at Γ. It has 75% of its kinetic energy on O and 25% on Bi, and moves the atoms mostly along a. O moves furthest. So the crystal would distort at 0 K, unless zero-point motion prevents it. Heat can make such a structure stable, which harmonic phonons can't show.", "The remaining notes are on the crystal's structure and ground state.", "Without spin–orbit coupling, a wide gap in r²SCAN of an oxide of Bi is typically within about 10% of the measured edge of absorption."]}, "run_times": {"this_property": ["Our DFT code, r²SCAN single point, 21 runs (15 atoms, 96 k-points): 23 to 72 s each on 4 vCPUs (Intel Xeon), summing to 18 min.", "Our DFT code, r²SCAN single point, 54 runs (30 atoms, 48 k-points): 16 to 61 s each on 16 vCPUs, summing to 28 min.", "Our DFT code, r²SCAN DFPT permittivity and Born charges with their ground state (15 atoms, 80 k-points, further k-points of its own for the field's response): 32 s on 16 vCPUs (Intel Xeon).", "phonopy, phonon spectrum and thermal properties from given force constants (15 atoms): 5 s on 4 vCPUs (AMD EPYC).", "phonopy, phonon density of states from given force constants (15 atoms): 3 s on 4 vCPUs (AMD EPYC).", "Together these used 8.8 vCPU-hours."]}}